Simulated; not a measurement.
{"series": "Core levels after adsorption of the compounds SiX4 on amorphous SiO₂ with 4.1 OH per nm²", "what_changes": "the ligands", "about": "These values are gathered from the members' own records, and the series may have further members that aren't given here. A pair of members is compared in the methods that have both. The methods disagree on it if two put it in opposite orders, each by more than any stated margin, and it's otherwise too close to tell if one is within that margin. Signs are counted likewise. A percentage is null where the mean size is within the margin. Agreement between methods doesn't show that they're right.", "quantities": [{"quantity": "Si 2p3/2 binding energy from the clean face's vacuum level, in eV", "methods_and_checks": ["Plane-wave PAW DFT in VASP 6.6.1, as the difference of total energies with and without a core hole, corrected on a surface for the hole's periodic images. Each functional takes the same structure, which r²SCAN+rVV10 in our DFT code relaxed, mostly from a learned potential's proposal. Each element's binding energies are tied to one measured line, so the functionals' agreement on their size shows little, and it's their changes between members that test them. The runs have a frozen core, and on our test molecules r²SCAN's 2p shifts of Al, Si, P and S were on average 6 to 7% larger than all-electron PySCF's, by up to 0.6 eV, and some metals' were off by as large a share or more. A small shift whose initial- and final-state parts nearly cancel can be off by a larger one. A member with unlike atoms of an element gives the sort that its note names. Unless the quantity names an element, that atom can be of another element from one member to the next, as the one that binds comes first. Outside metals each face has its own zero, its vacuum level, so a change of binding energy between faces includes that of their potentials, and spectra wouldn't show it as it stands. Members can differ in their site and coverage, and their own records have the known errors."], "members": [{"member": "SiI4", "note": "2p3/2 of Si in SiI4 (which has no bond to the surface), bonded to 4 I; its sort is unchecked against measurements", "r²SCAN": 108.09, "HSE06": 108.2, "PBEsol": 107.96}, {"member": "Si(OEt)4", "note": "2p3/2 of Si in Si(OEt)4 (which has no bond to the surface), bonded to 4 O; its sort is unchecked against measurements", "r²SCAN": 108.0, "HSE06": 108.04, "PBEsol": 107.81}], "agreement": {"margin": 0.1, "all methods": {"on_each_member's_sign": {"agree": 2, "disagree": 0}, "on_each_pair's_order": {"agree": 0, "disagree": 0, "too_close_to_tell": 1}}, "HSE06 against r²SCAN": {"on_each_member's_sign": {"agree": 2, "disagree": 0}, "on_each_pair's_order": {"agree": 0, "disagree": 0, "too_close_to_tell": 1}, "mean_difference": 0.075, "mean_absolute_difference_as_percent_of_the_mean_size": 0.1, "mean_absolute_difference_in_changes_between_members_as_percent_of_their_mean_size": null}, "PBEsol against r²SCAN": {"on_each_member's_sign": {"agree": 2, "disagree": 0}, "on_each_pair's_order": {"agree": 0, "disagree": 0, "too_close_to_tell": 1}, "mean_difference": -0.16, "mean_absolute_difference_as_percent_of_the_mean_size": 0.1, "mean_absolute_difference_in_changes_between_members_as_percent_of_their_mean_size": null}}}, {"quantity": "shift of the named atom's line from the free molecule's, in eV", "methods_and_checks": ["Plane-wave PAW DFT in VASP 6.6.1, as the difference of total energies with and without a core hole, corrected on a surface for the hole's periodic images. Each functional takes the same structure, which r²SCAN+rVV10 in our DFT code relaxed, mostly from a learned potential's proposal. Each element's binding energies are tied to one measured line, so the functionals' agreement on their size shows little, and it's their changes between members that test them. The runs have a frozen core, and on our test molecules r²SCAN's 2p shifts of Al, Si, P and S were on average 6 to 7% larger than all-electron PySCF's, by up to 0.6 eV, and some metals' were off by as large a share or more. A small shift whose initial- and final-state parts nearly cancel can be off by a larger one. A member with unlike atoms of an element gives the sort that its note names. Unless the quantity names an element, that atom can be of another element from one member to the next, as the one that binds comes first. Outside metals each face has its own zero, its vacuum level, so a change of binding energy between faces includes that of their potentials, and spectra wouldn't show it as it stands. Members can differ in their site and coverage, and their own records have the known errors."], "members": [{"member": "SiI4", "note": "2p3/2 of Si in SiI4 (which has no bond to the surface), bonded to 4 I; counted from free SiI4's Si bonded to 4 I; its sort is unchecked against measurements", "r²SCAN": -0.7, "HSE06": -0.7, "PBEsol": -0.75}, {"member": "Si(OEt)4", "note": "2p3/2 of Si in Si(OEt)4 (which has no bond to the surface), bonded to 4 O; counted from free Si(OEt)4's Si bonded to 4 O; its sort is unchecked against measurements", "r²SCAN": 0.49, "HSE06": 0.49, "PBEsol": 0.45}], "agreement": {"margin": 0.1, "all methods": {"on_each_member's_sign": {"agree": 2, "disagree": 0}, "on_each_pair's_order": {"agree": 1, "disagree": 0}}, "HSE06 against r²SCAN": {"on_each_member's_sign": {"agree": 2, "disagree": 0}, "on_each_pair's_order": {"agree": 1, "disagree": 0}, "mean_difference": 0.0, "mean_absolute_difference_as_percent_of_the_mean_size": 0.0, "mean_absolute_difference_in_changes_between_members_as_percent_of_their_mean_size": 0.0}, "PBEsol against r²SCAN": {"on_each_member's_sign": {"agree": 2, "disagree": 0}, "on_each_pair's_order": {"agree": 1, "disagree": 0}, "mean_difference": -0.045, "mean_absolute_difference_as_percent_of_the_mean_size": 7.6, "mean_absolute_difference_in_changes_between_members_as_percent_of_their_mean_size": 0.8}}}]}